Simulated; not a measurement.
{"formula": "CH4CsN3", "space_group": "Pnma", "property": "spin–orbit splittings at the band edges", "method": {"name": "r²SCAN with spin–orbit coupling", "program": "dft", "known_error": "In our tests on 11 semiconductors with no atom heavier than tellurium, r²SCAN's split-off energies were typically 5% under the measured ones (in Carrier and Wei, arXiv:cond-mat/0403409), while its gaps are usually too narrow, and its spin splittings have had only one test against measurement (Sakano et al., arXiv:1205.3005)."}, "notes": ["The bands, and so the gap, were made self-consistent with spin–orbit coupling, with no atom moved.", "The crystal has an inversion, which with time reversal keeps every level twofold, so no band's spins are split.", "Coordinates of k are in the reciprocal axes of the conventional cell.", "The remaining notes are on the crystal's structure and ground state.", "The gap in r²SCAN+rVV10 is typically 20 to 30% too narrow, by our tests."], "values": {"r²SCAN_gap_without_the_coupling_eV": 4.76, "r²SCAN_gap_with_the_coupling_eV": 4.76, "valence_top_at": "near k = (0, 0.21, 0)", "conduction_bottom_at": "near k = (0.33, 0, 0.17)", "valence_spin_splitting_meV": 0, "valence_spin_splitting_coefficient_α_eV_Å": 0, "conduction_spin_splitting_meV": 0, "conduction_spin_splitting_coefficient_α_eV_Å": 0}, "structure": {"cell": {"a": 7.042, "b": 7.17, "c": 7.748}, "sites": [["Cs", "4c", 0.0167, 0.25, 0.0787], ["C", "4c", 0.1225, 0.25, 0.6307], ["N", "4c", -0.0128, 0.25, 0.5026], ["N", "8d", 0.1805, 0.0813, 0.6834], ["H", "8d", 0.0598, 0.6277, 0.5501], ["H", "8d", 0.2162, 0.5997, 0.2742]], "relaxed_in": "r²SCAN+rVV10", "starting_structure": "a calculated one from the Materials Project"}, "ground_state": {"method": "r²SCAN+rVV10", "program": "dft", "energy_above_hull_meV_per_atom": 0, "magnetic_order": "none"}, "notes_on_the_results": {"notes": ["Without the coupling, neither edge is a threefold level that lies clear of the other bands, so no split-off energy is given."]}, "run_times": {"this_property": ["r²SCAN single point (36 atoms, 36 k-points): 12 s on 4 vCPUs (AMD EPYC).", "r²SCAN single point (36 atoms, 96 k-points): 9 s on 16 vCPUs (AMD EPYC).", "r²SCAN single point with band energies, 3 runs (36 atoms, 36 k-points): from 6 s (bands at 26 k-points) to 9 s (bands at 35 k-points) on 16 vCPUs (AMD EPYC), summing to 23 s.", "r²SCAN+SOC single point with band energies (36 atoms, 36 k-points, with a search for the band edges over many further k-points): 22 s on 16 vCPUs (AMD EPYC).", "Together these used 15 vCPU-minutes."]}}